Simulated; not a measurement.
{"series": "XPS shifts: perfect cells of amorphous InGaZnO₄ (cooled at 3 K/ps)", "what_changes": "the cell, or the atom", "about": "These values are gathered from the members' own records, and the series may have further members that aren't given here. A pair of members is compared in the methods that have both. The methods disagree on it if two put it in opposite orders, each by more than any stated margin, and it's otherwise too close to tell if one is within that margin. Signs are counted likewise. A percentage is null where the mean size is within the margin. Agreement between methods doesn't show that they're right.", "quantities": [{"quantity": "the binding energy of O 1s less In 3d's, less the same in crystalline In₂O₃, in eV", "methods_and_checks": ["Plane-wave PAW DFT in VASP 6.6.1, with the potentials In_d, Ga_d_GW, Zn, O and H, at 450 eV, in a periodic amorphous cell of about 72 metal atoms, made self-consistent at the one k-point (¼, ¼, ¼). Each run begins with a rough one in PBEsol, which in a charged cell gives a BRMIX warning, as it starts from neutral atoms. Every run is a single point at a structure that r²SCAN relaxed in our DFT code, in a cell that a learned potential had quenched. r²SCAN and LAK are meta-GGAs, and HSE06 is a screened hybrid. A shift is a core electron's binding energy, as XPS sees it, less its element's mean in the perfect cell. An initial-state shift has no hole, and is that of the depth of r²SCAN's 1s level, for the metals too. A shift with the hole comes from the cost in total energy of taking an electron from one atom's O 1s, In 3d, Ga 2p or Zn 2p shell and out of the cell, while the valence electrons relax, without spin, and the atoms and the other core electrons are held. That cost less the 1s level's depth is set against its mean over eight O, or two atoms of that metal, drawn at random from the perfect cell, and the difference is added to the initial-state shift. So a cell's drawn atoms of one element have the same mean shift in every method, and the methods' agreement on the metals is partly by construction. The crystals were relaxed in r²SCAN in VASP, and then run likewise. In, Ga and Zn count as bonded to O within 2.65, 2.35 and 2.5 Å, and to H within 2.45, 2.2 and 2.25, and H to O within 1.3. An initial-state shift can have the wrong sign beside a defect: in our first 450 or so defects, r²SCAN's hole added 0.4 to 1.0 eV at a hydroxyl, and took 0.3 to 1.0 eV from a metal with trapped electrons, 0.2 ± 0.1 from a hydride's metal and 0.1 ± 0.2 from an O beside a vacancy. Beside a charged defect that was alone, with no free carriers, the shifts would be roughly 0.2 eV higher for each positive charge and lower for each negative one, which can be 100% of them, and that isn't added. The few drawn atoms leave the zero of the shifts with a hole unsure by about 0.04 eV, or 8% of a shift of 0.5 eV. In five defects' cells, a cutoff of 600 eV or four k-points moved r²SCAN's shifts by at most 0.01 eV, or 2% of their mean size. Between gases, such shifts were within about 5% of those of PySCF with all electrons, though each metal had only two or three gases. No larger cell was tried, and no second code has repeated a film. Against hydroxyls' measured O 1s shifts in eight crystalline hydroxides and oxyhydroxides, r²SCAN's were 14% (0.16 eV) off on average, mostly too small, which passes our bar of 25%. LAK's and HSE06's were 12% off. In amorphous InGaZnO₄, ZnGa₂O₄ and ZnAl₂O₄, seven separations of O 1s from a metal's line, less the same in that metal's own oxide, were 92% (0.23 eV) off in r²SCAN, which misses that bar, though the sources themselves scatter by 0.1 to 0.3 eV. The shifts of metal–metal bonds in GaSe and InSe had the right sign and were 33% too small, but are too few for a test. No shift at a vacancy or a hydride was checked."], "members": [{"member": "cell 1", "r²SCAN": 0.16, "LAK": 0.15, "HSE06": 0.09}, {"member": "cell 2", "r²SCAN": 0.17, "LAK": 0.2, "HSE06": 0.14}, {"member": "cell 3", "r²SCAN": 0.18, "LAK": 0.19, "HSE06": 0.17}, {"member": "cell 4", "r²SCAN": 0.2, "LAK": 0.18, "HSE06": 0.18}, {"member": "cell 5", "r²SCAN": 0.18, "LAK": 0.18, "HSE06": 0.16}, {"member": "cell 6", "r²SCAN": 0.14, "LAK": 0.14, "HSE06": 0.09}, {"member": "cell 7", "r²SCAN": 0.12, "LAK": 0.13, "HSE06": 0.12}, {"member": "cell 8", "r²SCAN": 0.0, "LAK": -0.01, "HSE06": -0.03}], "agreement": {"margin": 0.05, "all methods": {"on_each_member's_sign": {"agree": 7, "disagree": 0, "too_close_to_tell": 1}, "on_each_pair's_order": {"agree": 7, "disagree": 0, "too_close_to_tell": 21}}, "LAK against r²SCAN": {"on_each_member's_sign": {"agree": 7, "disagree": 0, "too_close_to_tell": 1}, "on_each_pair's_order": {"agree": 8, "disagree": 0, "too_close_to_tell": 20}, "mean_difference": 0.00125, "mean_absolute_difference_as_percent_of_the_mean_size": 7.8, "mean_absolute_difference_in_changes_between_members_as_percent_of_their_mean_size": 27.9}, "HSE06 against r²SCAN": {"on_each_member's_sign": {"agree": 7, "disagree": 0, "too_close_to_tell": 1}, "on_each_pair's_order": {"agree": 9, "disagree": 0, "too_close_to_tell": 19}, "mean_difference": -0.0288, "mean_absolute_difference_as_percent_of_the_mean_size": 20.0, "mean_absolute_difference_in_changes_between_members_as_percent_of_their_mean_size": 39.9}}}, {"quantity": "the binding energy of O 1s less Ga 2p's, less the same in crystalline β-Ga₂O₃, in eV", "methods_and_checks": ["Plane-wave PAW DFT in VASP 6.6.1, with the potentials In_d, Ga_d_GW, Zn, O and H, at 450 eV, in a periodic amorphous cell of about 72 metal atoms, made self-consistent at the one k-point (¼, ¼, ¼). Each run begins with a rough one in PBEsol, which in a charged cell gives a BRMIX warning, as it starts from neutral atoms. Every run is a single point at a structure that r²SCAN relaxed in our DFT code, in a cell that a learned potential had quenched. r²SCAN and LAK are meta-GGAs, and HSE06 is a screened hybrid. A shift is a core electron's binding energy, as XPS sees it, less its element's mean in the perfect cell. An initial-state shift has no hole, and is that of the depth of r²SCAN's 1s level, for the metals too. A shift with the hole comes from the cost in total energy of taking an electron from one atom's O 1s, In 3d, Ga 2p or Zn 2p shell and out of the cell, while the valence electrons relax, without spin, and the atoms and the other core electrons are held. That cost less the 1s level's depth is set against its mean over eight O, or two atoms of that metal, drawn at random from the perfect cell, and the difference is added to the initial-state shift. So a cell's drawn atoms of one element have the same mean shift in every method, and the methods' agreement on the metals is partly by construction. The crystals were relaxed in r²SCAN in VASP, and then run likewise. In, Ga and Zn count as bonded to O within 2.65, 2.35 and 2.5 Å, and to H within 2.45, 2.2 and 2.25, and H to O within 1.3. An initial-state shift can have the wrong sign beside a defect: in our first 450 or so defects, r²SCAN's hole added 0.4 to 1.0 eV at a hydroxyl, and took 0.3 to 1.0 eV from a metal with trapped electrons, 0.2 ± 0.1 from a hydride's metal and 0.1 ± 0.2 from an O beside a vacancy. Beside a charged defect that was alone, with no free carriers, the shifts would be roughly 0.2 eV higher for each positive charge and lower for each negative one, which can be 100% of them, and that isn't added. The few drawn atoms leave the zero of the shifts with a hole unsure by about 0.04 eV, or 8% of a shift of 0.5 eV. In five defects' cells, a cutoff of 600 eV or four k-points moved r²SCAN's shifts by at most 0.01 eV, or 2% of their mean size. Between gases, such shifts were within about 5% of those of PySCF with all electrons, though each metal had only two or three gases. No larger cell was tried, and no second code has repeated a film. Against hydroxyls' measured O 1s shifts in eight crystalline hydroxides and oxyhydroxides, r²SCAN's were 14% (0.16 eV) off on average, mostly too small, which passes our bar of 25%. LAK's and HSE06's were 12% off. In amorphous InGaZnO₄, ZnGa₂O₄ and ZnAl₂O₄, seven separations of O 1s from a metal's line, less the same in that metal's own oxide, were 92% (0.23 eV) off in r²SCAN, which misses that bar, though the sources themselves scatter by 0.1 to 0.3 eV. The shifts of metal–metal bonds in GaSe and InSe had the right sign and were 33% too small, but are too few for a test. No shift at a vacancy or a hydride was checked."], "members": [{"member": "cell 1", "r²SCAN": -0.28, "LAK": -0.29, "HSE06": -0.28}, {"member": "cell 2", "r²SCAN": -0.3, "LAK": -0.27, "HSE06": -0.28}, {"member": "cell 3", "r²SCAN": -0.24, "LAK": -0.2, "HSE06": -0.24}, {"member": "cell 4", "r²SCAN": -0.19, "LAK": -0.21, "HSE06": -0.2}, {"member": "cell 5", "r²SCAN": -0.25, "LAK": -0.2, "HSE06": -0.24}, {"member": "cell 6", "r²SCAN": -0.27, "LAK": -0.27, "HSE06": -0.29}, {"member": "cell 7", "r²SCAN": -0.17, "LAK": -0.13, "HSE06": -0.18}, {"member": "cell 8", "r²SCAN": -0.28, "LAK": -0.29, "HSE06": -0.28}], "agreement": {"margin": 0.05, "all methods": {"on_each_member's_sign": {"agree": 8, "disagree": 0}, "on_each_pair's_order": {"agree": 10, "disagree": 0, "too_close_to_tell": 18}}, "LAK against r²SCAN": {"on_each_member's_sign": {"agree": 8, "disagree": 0}, "on_each_pair's_order": {"agree": 11, "disagree": 0, "too_close_to_tell": 17}, "mean_difference": 0.015, "mean_absolute_difference_as_percent_of_the_mean_size": 10.1, "mean_absolute_difference_in_changes_between_members_as_percent_of_their_mean_size": 61.3}, "HSE06 against r²SCAN": {"on_each_member's_sign": {"agree": 8, "disagree": 0}, "on_each_pair's_order": {"agree": 10, "disagree": 0, "too_close_to_tell": 18}, "mean_difference": -0.00125, "mean_absolute_difference_as_percent_of_the_mean_size": 3.5, "mean_absolute_difference_in_changes_between_members_as_percent_of_their_mean_size": 27.3}}}, {"quantity": "the binding energy of O 1s less Zn 2p's, less the same in crystalline ZnO, in eV", "methods_and_checks": ["Plane-wave PAW DFT in VASP 6.6.1, with the potentials In_d, Ga_d_GW, Zn, O and H, at 450 eV, in a periodic amorphous cell of about 72 metal atoms, made self-consistent at the one k-point (¼, ¼, ¼). Each run begins with a rough one in PBEsol, which in a charged cell gives a BRMIX warning, as it starts from neutral atoms. Every run is a single point at a structure that r²SCAN relaxed in our DFT code, in a cell that a learned potential had quenched. r²SCAN and LAK are meta-GGAs, and HSE06 is a screened hybrid. A shift is a core electron's binding energy, as XPS sees it, less its element's mean in the perfect cell. An initial-state shift has no hole, and is that of the depth of r²SCAN's 1s level, for the metals too. A shift with the hole comes from the cost in total energy of taking an electron from one atom's O 1s, In 3d, Ga 2p or Zn 2p shell and out of the cell, while the valence electrons relax, without spin, and the atoms and the other core electrons are held. That cost less the 1s level's depth is set against its mean over eight O, or two atoms of that metal, drawn at random from the perfect cell, and the difference is added to the initial-state shift. So a cell's drawn atoms of one element have the same mean shift in every method, and the methods' agreement on the metals is partly by construction. The crystals were relaxed in r²SCAN in VASP, and then run likewise. In, Ga and Zn count as bonded to O within 2.65, 2.35 and 2.5 Å, and to H within 2.45, 2.2 and 2.25, and H to O within 1.3. An initial-state shift can have the wrong sign beside a defect: in our first 450 or so defects, r²SCAN's hole added 0.4 to 1.0 eV at a hydroxyl, and took 0.3 to 1.0 eV from a metal with trapped electrons, 0.2 ± 0.1 from a hydride's metal and 0.1 ± 0.2 from an O beside a vacancy. Beside a charged defect that was alone, with no free carriers, the shifts would be roughly 0.2 eV higher for each positive charge and lower for each negative one, which can be 100% of them, and that isn't added. The few drawn atoms leave the zero of the shifts with a hole unsure by about 0.04 eV, or 8% of a shift of 0.5 eV. In five defects' cells, a cutoff of 600 eV or four k-points moved r²SCAN's shifts by at most 0.01 eV, or 2% of their mean size. Between gases, such shifts were within about 5% of those of PySCF with all electrons, though each metal had only two or three gases. No larger cell was tried, and no second code has repeated a film. Against hydroxyls' measured O 1s shifts in eight crystalline hydroxides and oxyhydroxides, r²SCAN's were 14% (0.16 eV) off on average, mostly too small, which passes our bar of 25%. LAK's and HSE06's were 12% off. In amorphous InGaZnO₄, ZnGa₂O₄ and ZnAl₂O₄, seven separations of O 1s from a metal's line, less the same in that metal's own oxide, were 92% (0.23 eV) off in r²SCAN, which misses that bar, though the sources themselves scatter by 0.1 to 0.3 eV. The shifts of metal–metal bonds in GaSe and InSe had the right sign and were 33% too small, but are too few for a test. No shift at a vacancy or a hydride was checked."], "members": [{"member": "cell 1", "r²SCAN": -0.34, "LAK": -0.34, "HSE06": -0.33}, {"member": "cell 2", "r²SCAN": -0.43, "LAK": -0.38, "HSE06": -0.39}, {"member": "cell 3", "r²SCAN": -0.29, "LAK": -0.28, "HSE06": -0.24}, {"member": "cell 4", "r²SCAN": -0.38, "LAK": -0.39, "HSE06": -0.34}, {"member": "cell 5", "r²SCAN": -0.17, "LAK": -0.13, "HSE06": -0.11}, {"member": "cell 6", "r²SCAN": -0.35, "LAK": -0.33, "HSE06": -0.34}, {"member": "cell 7", "r²SCAN": -0.23, "LAK": -0.24, "HSE06": -0.2}, {"member": "cell 8", "r²SCAN": -0.45, "LAK": -0.45, "HSE06": -0.41}], "agreement": {"margin": 0.05, "all methods": {"on_each_member's_sign": {"agree": 8, "disagree": 0}, "on_each_pair's_order": {"agree": 18, "disagree": 0, "too_close_to_tell": 10}}, "LAK against r²SCAN": {"on_each_member's_sign": {"agree": 8, "disagree": 0}, "on_each_pair's_order": {"agree": 18, "disagree": 0, "too_close_to_tell": 10}, "mean_difference": 0.0125, "mean_absolute_difference_as_percent_of_the_mean_size": 5.3, "mean_absolute_difference_in_changes_between_members_as_percent_of_their_mean_size": 22.8}, "HSE06 against r²SCAN": {"on_each_member's_sign": {"agree": 8, "disagree": 0}, "on_each_pair's_order": {"agree": 20, "disagree": 0, "too_close_to_tell": 8}, "mean_difference": 0.035, "mean_absolute_difference_as_percent_of_the_mean_size": 10.6, "mean_absolute_difference_in_changes_between_members_as_percent_of_their_mean_size": 17.9}}}, {"quantity": "the Ga 2p shift of an atom drawn at random, with the hole, in eV", "methods_and_checks": ["Plane-wave PAW DFT in VASP 6.6.1, with the potentials In_d, Ga_d_GW, Zn, O and H, at 450 eV, in a periodic amorphous cell of about 72 metal atoms, made self-consistent at the one k-point (¼, ¼, ¼). Each run begins with a rough one in PBEsol, which in a charged cell gives a BRMIX warning, as it starts from neutral atoms. Every run is a single point at a structure that r²SCAN relaxed in our DFT code, in a cell that a learned potential had quenched. r²SCAN and LAK are meta-GGAs, and HSE06 is a screened hybrid. A shift is a core electron's binding energy, as XPS sees it, less its element's mean in the perfect cell. An initial-state shift has no hole, and is that of the depth of r²SCAN's 1s level, for the metals too. A shift with the hole comes from the cost in total energy of taking an electron from one atom's O 1s, In 3d, Ga 2p or Zn 2p shell and out of the cell, while the valence electrons relax, without spin, and the atoms and the other core electrons are held. That cost less the 1s level's depth is set against its mean over eight O, or two atoms of that metal, drawn at random from the perfect cell, and the difference is added to the initial-state shift. So a cell's drawn atoms of one element have the same mean shift in every method, and the methods' agreement on the metals is partly by construction. The crystals were relaxed in r²SCAN in VASP, and then run likewise. In, Ga and Zn count as bonded to O within 2.65, 2.35 and 2.5 Å, and to H within 2.45, 2.2 and 2.25, and H to O within 1.3. An initial-state shift can have the wrong sign beside a defect: in our first 450 or so defects, r²SCAN's hole added 0.4 to 1.0 eV at a hydroxyl, and took 0.3 to 1.0 eV from a metal with trapped electrons, 0.2 ± 0.1 from a hydride's metal and 0.1 ± 0.2 from an O beside a vacancy. Beside a charged defect that was alone, with no free carriers, the shifts would be roughly 0.2 eV higher for each positive charge and lower for each negative one, which can be 100% of them, and that isn't added. The few drawn atoms leave the zero of the shifts with a hole unsure by about 0.04 eV, or 8% of a shift of 0.5 eV. In five defects' cells, a cutoff of 600 eV or four k-points moved r²SCAN's shifts by at most 0.01 eV, or 2% of their mean size. Between gases, such shifts were within about 5% of those of PySCF with all electrons, though each metal had only two or three gases. No larger cell was tried, and no second code has repeated a film. Against hydroxyls' measured O 1s shifts in eight crystalline hydroxides and oxyhydroxides, r²SCAN's were 14% (0.16 eV) off on average, mostly too small, which passes our bar of 25%. LAK's and HSE06's were 12% off. In amorphous InGaZnO₄, ZnGa₂O₄ and ZnAl₂O₄, seven separations of O 1s from a metal's line, less the same in that metal's own oxide, were 92% (0.23 eV) off in r²SCAN, which misses that bar, though the sources themselves scatter by 0.1 to 0.3 eV. The shifts of metal–metal bonds in GaSe and InSe had the right sign and were 33% too small, but are too few for a test. No shift at a vacancy or a hydride was checked."], "members": [{"member": "cell 1, Ga 32 (5 O)", "r²SCAN": 0.03, "LAK": 0.04, "HSE06": 0.03}, {"member": "cell 1, Ga 37 (4 O)", "r²SCAN": -0.29, "LAK": -0.3, "HSE06": -0.29}, {"member": "cell 2, Ga 36 (4 O)", "r²SCAN": -0.23, "LAK": -0.24, "HSE06": -0.23}, {"member": "cell 2, Ga 39 (4 O)", "r²SCAN": -0.14, "LAK": -0.13, "HSE06": -0.14}, {"member": "cell 3, Ga 31 (4 O)", "r²SCAN": -0.26, "LAK": -0.27, "HSE06": -0.26}, {"member": "cell 3, Ga 37 (4 O)", "r²SCAN": -0.28, "LAK": -0.27, "HSE06": -0.28}, {"member": "cell 4, Ga 33 (4 O)", "r²SCAN": 0.08, "LAK": 0.06, "HSE06": 0.07}, {"member": "cell 4, Ga 46 (5 O)", "r²SCAN": 0.39, "LAK": 0.41, "HSE06": 0.4}, {"member": "cell 5, Ga 24 (4 O)", "r²SCAN": -0.54, "LAK": -0.54, "HSE06": -0.57}, {"member": "cell 5, Ga 44 (4 O)", "r²SCAN": -0.02, "LAK": -0.02, "HSE06": 0.0}, {"member": "cell 6, Ga 33 (4 O)", "r²SCAN": 0.07, "LAK": 0.07, "HSE06": 0.07}, {"member": "cell 6, Ga 45 (4 O)", "r²SCAN": 0.14, "LAK": 0.14, "HSE06": 0.14}, {"member": "cell 7, Ga 25 (4 O)", "r²SCAN": 0.34, "LAK": 0.34, "HSE06": 0.36}, {"member": "cell 7, Ga 45 (4 O)", "r²SCAN": -0.32, "LAK": -0.32, "HSE06": -0.34}, {"member": "cell 8, Ga 35 (4 O)", "r²SCAN": 0.01, "LAK": 0.0, "HSE06": 0.02}, {"member": "cell 8, Ga 37 (5 O)", "r²SCAN": -0.12, "LAK": -0.11, "HSE06": -0.13}], "agreement": {"margin": 0.05, "all methods": {"on_each_member's_sign": {"agree": 13, "disagree": 0, "too_close_to_tell": 3}, "on_each_pair's_order": {"agree": 102, "disagree": 0, "too_close_to_tell": 18}}, "LAK against r²SCAN": {"on_each_member's_sign": {"agree": 13, "disagree": 0, "too_close_to_tell": 3}, "on_each_pair's_order": {"agree": 104, "disagree": 0, "too_close_to_tell": 16}, "mean_difference": 0.0, "mean_absolute_difference_as_percent_of_the_mean_size": 3.7, "mean_absolute_difference_in_changes_between_members_as_percent_of_their_mean_size": 4.0}, "HSE06 against r²SCAN": {"on_each_member's_sign": {"agree": 13, "disagree": 0, "too_close_to_tell": 3}, "on_each_pair's_order": {"agree": 103, "disagree": 0, "too_close_to_tell": 17}, "mean_difference": -0.000625, "mean_absolute_difference_as_percent_of_the_mean_size": 4.0, "mean_absolute_difference_in_changes_between_members_as_percent_of_their_mean_size": 4.8}}}, {"quantity": "the In 3d shift of an atom drawn at random, with the hole, in eV", "methods_and_checks": ["Plane-wave PAW DFT in VASP 6.6.1, with the potentials In_d, Ga_d_GW, Zn, O and H, at 450 eV, in a periodic amorphous cell of about 72 metal atoms, made self-consistent at the one k-point (¼, ¼, ¼). Each run begins with a rough one in PBEsol, which in a charged cell gives a BRMIX warning, as it starts from neutral atoms. Every run is a single point at a structure that r²SCAN relaxed in our DFT code, in a cell that a learned potential had quenched. r²SCAN and LAK are meta-GGAs, and HSE06 is a screened hybrid. A shift is a core electron's binding energy, as XPS sees it, less its element's mean in the perfect cell. An initial-state shift has no hole, and is that of the depth of r²SCAN's 1s level, for the metals too. A shift with the hole comes from the cost in total energy of taking an electron from one atom's O 1s, In 3d, Ga 2p or Zn 2p shell and out of the cell, while the valence electrons relax, without spin, and the atoms and the other core electrons are held. That cost less the 1s level's depth is set against its mean over eight O, or two atoms of that metal, drawn at random from the perfect cell, and the difference is added to the initial-state shift. So a cell's drawn atoms of one element have the same mean shift in every method, and the methods' agreement on the metals is partly by construction. The crystals were relaxed in r²SCAN in VASP, and then run likewise. In, Ga and Zn count as bonded to O within 2.65, 2.35 and 2.5 Å, and to H within 2.45, 2.2 and 2.25, and H to O within 1.3. An initial-state shift can have the wrong sign beside a defect: in our first 450 or so defects, r²SCAN's hole added 0.4 to 1.0 eV at a hydroxyl, and took 0.3 to 1.0 eV from a metal with trapped electrons, 0.2 ± 0.1 from a hydride's metal and 0.1 ± 0.2 from an O beside a vacancy. Beside a charged defect that was alone, with no free carriers, the shifts would be roughly 0.2 eV higher for each positive charge and lower for each negative one, which can be 100% of them, and that isn't added. The few drawn atoms leave the zero of the shifts with a hole unsure by about 0.04 eV, or 8% of a shift of 0.5 eV. In five defects' cells, a cutoff of 600 eV or four k-points moved r²SCAN's shifts by at most 0.01 eV, or 2% of their mean size. Between gases, such shifts were within about 5% of those of PySCF with all electrons, though each metal had only two or three gases. No larger cell was tried, and no second code has repeated a film. Against hydroxyls' measured O 1s shifts in eight crystalline hydroxides and oxyhydroxides, r²SCAN's were 14% (0.16 eV) off on average, mostly too small, which passes our bar of 25%. LAK's and HSE06's were 12% off. In amorphous InGaZnO₄, ZnGa₂O₄ and ZnAl₂O₄, seven separations of O 1s from a metal's line, less the same in that metal's own oxide, were 92% (0.23 eV) off in r²SCAN, which misses that bar, though the sources themselves scatter by 0.1 to 0.3 eV. The shifts of metal–metal bonds in GaSe and InSe had the right sign and were 33% too small, but are too few for a test. No shift at a vacancy or a hydride was checked."], "members": [{"member": "cell 1, In 19 (5 O)", "r²SCAN": 0.2, "LAK": 0.21, "HSE06": 0.19}, {"member": "cell 1, In 22 (5 O)", "r²SCAN": 0.23, "LAK": 0.23, "HSE06": 0.24}, {"member": "cell 2, In 18 (5 O)", "r²SCAN": -0.08, "LAK": -0.08, "HSE06": -0.08}, {"member": "cell 2, In 2 (5 O)", "r²SCAN": -0.07, "LAK": -0.07, "HSE06": -0.08}, {"member": "cell 3, In 0 (5 O)", "r²SCAN": -0.32, "LAK": -0.35, "HSE06": -0.32}, {"member": "cell 3, In 10 (6 O)", "r²SCAN": -0.06, "LAK": -0.04, "HSE06": -0.06}, {"member": "cell 4, In 15 (6 O)", "r²SCAN": 0.14, "LAK": 0.14, "HSE06": 0.15}, {"member": "cell 4, In 21 (6 O)", "r²SCAN": -0.07, "LAK": -0.07, "HSE06": -0.08}, {"member": "cell 5, In 2 (6 O)", "r²SCAN": -0.08, "LAK": -0.06, "HSE06": -0.08}, {"member": "cell 5, In 22 (5 O)", "r²SCAN": -0.16, "LAK": -0.18, "HSE06": -0.16}, {"member": "cell 6, In 19 (5 O)", "r²SCAN": 0.33, "LAK": 0.33, "HSE06": 0.35}, {"member": "cell 6, In 8 (6 O)", "r²SCAN": -0.27, "LAK": -0.27, "HSE06": -0.29}, {"member": "cell 7, In 13 (6 O)", "r²SCAN": -0.62, "LAK": -0.64, "HSE06": -0.63}, {"member": "cell 7, In 8 (6 O)", "r²SCAN": -0.39, "LAK": -0.37, "HSE06": -0.38}, {"member": "cell 8, In 13 (6 O)", "r²SCAN": -0.35, "LAK": -0.36, "HSE06": -0.38}, {"member": "cell 8, In 7 (5 O)", "r²SCAN": 0.37, "LAK": 0.37, "HSE06": 0.39}], "agreement": {"margin": 0.05, "all methods": {"on_each_member's_sign": {"agree": 15, "disagree": 0, "too_close_to_tell": 1}, "on_each_pair's_order": {"agree": 103, "disagree": 0, "too_close_to_tell": 17}}, "LAK against r²SCAN": {"on_each_member's_sign": {"agree": 15, "disagree": 0, "too_close_to_tell": 1}, "on_each_pair's_order": {"agree": 104, "disagree": 0, "too_close_to_tell": 16}, "mean_difference": -0.000625, "mean_absolute_difference_as_percent_of_the_mean_size": 4.0, "mean_absolute_difference_in_changes_between_members_as_percent_of_their_mean_size": 4.9}, "HSE06 against r²SCAN": {"on_each_member's_sign": {"agree": 16, "disagree": 0}, "on_each_pair's_order": {"agree": 104, "disagree": 0, "too_close_to_tell": 16}, "mean_difference": -0.00125, "mean_absolute_difference_as_percent_of_the_mean_size": 4.3, "mean_absolute_difference_in_changes_between_members_as_percent_of_their_mean_size": 4.8}}}, {"quantity": "the O 1s shift of an atom drawn at random, with the hole, in eV", "methods_and_checks": ["Plane-wave PAW DFT in VASP 6.6.1, with the potentials In_d, Ga_d_GW, Zn, O and H, at 450 eV, in a periodic amorphous cell of about 72 metal atoms, made self-consistent at the one k-point (¼, ¼, ¼). Each run begins with a rough one in PBEsol, which in a charged cell gives a BRMIX warning, as it starts from neutral atoms. Every run is a single point at a structure that r²SCAN relaxed in our DFT code, in a cell that a learned potential had quenched. r²SCAN and LAK are meta-GGAs, and HSE06 is a screened hybrid. A shift is a core electron's binding energy, as XPS sees it, less its element's mean in the perfect cell. An initial-state shift has no hole, and is that of the depth of r²SCAN's 1s level, for the metals too. A shift with the hole comes from the cost in total energy of taking an electron from one atom's O 1s, In 3d, Ga 2p or Zn 2p shell and out of the cell, while the valence electrons relax, without spin, and the atoms and the other core electrons are held. That cost less the 1s level's depth is set against its mean over eight O, or two atoms of that metal, drawn at random from the perfect cell, and the difference is added to the initial-state shift. So a cell's drawn atoms of one element have the same mean shift in every method, and the methods' agreement on the metals is partly by construction. The crystals were relaxed in r²SCAN in VASP, and then run likewise. In, Ga and Zn count as bonded to O within 2.65, 2.35 and 2.5 Å, and to H within 2.45, 2.2 and 2.25, and H to O within 1.3. An initial-state shift can have the wrong sign beside a defect: in our first 450 or so defects, r²SCAN's hole added 0.4 to 1.0 eV at a hydroxyl, and took 0.3 to 1.0 eV from a metal with trapped electrons, 0.2 ± 0.1 from a hydride's metal and 0.1 ± 0.2 from an O beside a vacancy. Beside a charged defect that was alone, with no free carriers, the shifts would be roughly 0.2 eV higher for each positive charge and lower for each negative one, which can be 100% of them, and that isn't added. The few drawn atoms leave the zero of the shifts with a hole unsure by about 0.04 eV, or 8% of a shift of 0.5 eV. In five defects' cells, a cutoff of 600 eV or four k-points moved r²SCAN's shifts by at most 0.01 eV, or 2% of their mean size. Between gases, such shifts were within about 5% of those of PySCF with all electrons, though each metal had only two or three gases. No larger cell was tried, and no second code has repeated a film. Against hydroxyls' measured O 1s shifts in eight crystalline hydroxides and oxyhydroxides, r²SCAN's were 14% (0.16 eV) off on average, mostly too small, which passes our bar of 25%. LAK's and HSE06's were 12% off. In amorphous InGaZnO₄, ZnGa₂O₄ and ZnAl₂O₄, seven separations of O 1s from a metal's line, less the same in that metal's own oxide, were 92% (0.23 eV) off in r²SCAN, which misses that bar, though the sources themselves scatter by 0.1 to 0.3 eV. The shifts of metal–metal bonds in GaSe and InSe had the right sign and were 33% too small, but are too few for a test. No shift at a vacancy or a hydride was checked."], "members": [{"member": "cell 1, O 140 (GaZn2)", "r²SCAN": -0.33, "LAK": -0.34, "HSE06": -0.34}, {"member": "cell 1, O 161 (In2GaZn)", "r²SCAN": -0.33, "LAK": -0.33, "HSE06": -0.32}, {"member": "cell 1, O 164 (Ga2Zn)", "r²SCAN": 0.53, "LAK": 0.56, "HSE06": 0.56}, {"member": "cell 1, O 81 (In2Ga)", "r²SCAN": -0.83, "LAK": -0.82, "HSE06": -0.84}, {"member": "cell 1, O 85 (GaZn2)", "r²SCAN": -0.18, "LAK": -0.19, "HSE06": -0.2}, {"member": "cell 1, O 87 (InGaZn2)", "r²SCAN": 0.47, "LAK": 0.47, "HSE06": 0.48}, {"member": "cell 1, O 92 (In2GaZn)", "r²SCAN": -0.28, "LAK": -0.29, "HSE06": -0.27}, {"member": "cell 1, O 97 (In2Zn)", "r²SCAN": -0.57, "LAK": -0.57, "HSE06": -0.59}, {"member": "cell 2, O 118 (GaZn3)", "r²SCAN": 0.31, "LAK": 0.31, "HSE06": 0.29}, {"member": "cell 2, O 132 (In3Zn)", "r²SCAN": 0.51, "LAK": 0.51, "HSE06": 0.55}, {"member": "cell 2, O 142 (InGaZn)", "r²SCAN": 0.19, "LAK": 0.18, "HSE06": 0.19}, {"member": "cell 2, O 145 (InGa2)", "r²SCAN": 0.39, "LAK": 0.4, "HSE06": 0.41}, {"member": "cell 2, O 159 (InGaZn2)", "r²SCAN": 0.45, "LAK": 0.46, "HSE06": 0.45}, {"member": "cell 2, O 167 (InGaZn)", "r²SCAN": -0.12, "LAK": -0.1, "HSE06": -0.14}, {"member": "cell 2, O 78 (In3Ga)", "r²SCAN": 0.05, "LAK": 0.07, "HSE06": 0.05}, {"member": "cell 2, O 97 (In2Zn)", "r²SCAN": -0.23, "LAK": -0.25, "HSE06": -0.22}, {"member": "cell 3, O 103 (GaZn3)", "r²SCAN": 0.35, "LAK": 0.32, "HSE06": 0.34}, {"member": "cell 3, O 116 (InGa2)", "r²SCAN": 0.42, "LAK": 0.44, "HSE06": 0.44}, {"member": "cell 3, O 158 (GaZn2)", "r²SCAN": -0.42, "LAK": -0.45, "HSE06": -0.46}, {"member": "cell 3, O 79 (In2GaZn)", "r²SCAN": -0.15, "LAK": -0.15, "HSE06": -0.15}, {"member": "cell 3, O 83 (InGaZn)", "r²SCAN": -0.63, "LAK": -0.63, "HSE06": -0.65}, {"member": "cell 3, O 91 (Ga3)", "r²SCAN": 0.97, "LAK": 0.99, "HSE06": 0.99}, {"member": "cell 3, O 92 (In4)", "r²SCAN": -0.43, "LAK": -0.43, "HSE06": -0.42}, {"member": "cell 3, O 96 (Ga2Zn)", "r²SCAN": 0.59, "LAK": 0.61, "HSE06": 0.6}, {"member": "cell 4, O 109 (In3Ga)", "r²SCAN": 0.2, "LAK": 0.21, "HSE06": 0.23}, {"member": "cell 4, O 123 (In4Zn)", "r²SCAN": -0.36, "LAK": -0.37, "HSE06": -0.35}, {"member": "cell 4, O 131 (Ga2Zn)", "r²SCAN": 0.13, "LAK": 0.11, "HSE06": 0.12}, {"member": "cell 4, O 137 (Ga2Zn)", "r²SCAN": -0.11, "LAK": -0.11, "HSE06": -0.12}, {"member": "cell 4, O 145 (In3Ga)", "r²SCAN": 0.05, "LAK": 0.07, "HSE06": 0.06}, {"member": "cell 4, O 151 (Ga2Zn)", "r²SCAN": 0.59, "LAK": 0.61, "HSE06": 0.59}, {"member": "cell 4, O 156 (Ga2Zn)", "r²SCAN": -0.25, "LAK": -0.25, "HSE06": -0.27}, {"member": "cell 4, O 78 (InZn3)", "r²SCAN": 0.19, "LAK": 0.17, "HSE06": 0.19}, {"member": "cell 5, O 108 (InGaZn)", "r²SCAN": -0.04, "LAK": -0.05, "HSE06": -0.05}, {"member": "cell 5, O 114 (Ga3)", "r²SCAN": 0.58, "LAK": 0.58, "HSE06": 0.6}, {"member": "cell 5, O 148 (InGa2)", "r²SCAN": 0.39, "LAK": 0.42, "HSE06": 0.4}, {"member": "cell 5, O 153 (In2Ga)", "r²SCAN": -0.33, "LAK": -0.33, "HSE06": -0.33}, {"member": "cell 5, O 164 (InGaZn)", "r²SCAN": 0.11, "LAK": 0.1, "HSE06": 0.1}, {"member": "cell 5, O 165 (InGa2)", "r²SCAN": 0.18, "LAK": 0.21, "HSE06": 0.2}, {"member": "cell 5, O 77 (InGaZn)", "r²SCAN": -0.35, "LAK": -0.36, "HSE06": -0.37}, {"member": "cell 5, O 94 (In2Zn2)", "r²SCAN": -0.82, "LAK": -0.85, "HSE06": -0.83}, {"member": "cell 6, O 131 (InZn3)", "r²SCAN": -0.37, "LAK": -0.41, "HSE06": -0.38}, {"member": "cell 6, O 139 (Ga2Zn)", "r²SCAN": 0.13, "LAK": 0.14, "HSE06": 0.13}, {"member": "cell 6, O 143 (In3Zn)", "r²SCAN": -0.68, "LAK": -0.68, "HSE06": -0.69}, {"member": "cell 6, O 75 (InGa2)", "r²SCAN": 0.1, "LAK": 0.11, "HSE06": 0.13}, {"member": "cell 6, O 80 (In2GaZn)", "r²SCAN": -0.06, "LAK": -0.04, "HSE06": -0.05}, {"member": "cell 6, O 93 (InGaZn)", "r²SCAN": -0.09, "LAK": -0.09, "HSE06": -0.08}, {"member": "cell 6, O 94 (In2Zn2)", "r²SCAN": -0.57, "LAK": -0.6, "HSE06": -0.59}, {"member": "cell 6, O 97 (InGaZn)", "r²SCAN": -0.23, "LAK": -0.21, "HSE06": -0.25}, {"member": "cell 7, O 101 (In2Ga)", "r²SCAN": -0.66, "LAK": -0.66, "HSE06": -0.67}, {"member": "cell 7, O 108 (InZn3)", "r²SCAN": -0.1, "LAK": -0.11, "HSE06": -0.12}, {"member": "cell 7, O 111 (InGaZn2)", "r²SCAN": -0.04, "LAK": -0.05, "HSE06": -0.04}, {"member": "cell 7, O 128 (InGaZn2)", "r²SCAN": 0.32, "LAK": 0.31, "HSE06": 0.32}, {"member": "cell 7, O 143 (InGa2)", "r²SCAN": 0.22, "LAK": 0.23, "HSE06": 0.23}, {"member": "cell 7, O 164 (InGa3)", "r²SCAN": -0.21, "LAK": -0.22, "HSE06": -0.22}, {"member": "cell 7, O 166 (Ga2Zn)", "r²SCAN": 0.51, "LAK": 0.53, "HSE06": 0.52}, {"member": "cell 7, O 77 (In2Ga)", "r²SCAN": 0.0, "LAK": 0.02, "HSE06": 0.02}, {"member": "cell 8, O 103 (GaZn3)", "r²SCAN": -0.25, "LAK": -0.27, "HSE06": -0.29}, {"member": "cell 8, O 111 (In2Ga)", "r²SCAN": 0.35, "LAK": 0.35, "HSE06": 0.37}, {"member": "cell 8, O 113 (In2Zn2)", "r²SCAN": 0.15, "LAK": 0.15, "HSE06": 0.14}, {"member": "cell 8, O 136 (In3Zn)", "r²SCAN": -0.43, "LAK": -0.44, "HSE06": -0.43}, {"member": "cell 8, O 145 (InGa2Zn)", "r²SCAN": 0.82, "LAK": 0.81, "HSE06": 0.84}, {"member": "cell 8, O 151 (InGa2Zn)", "r²SCAN": 0.88, "LAK": 0.89, "HSE06": 0.89}, {"member": "cell 8, O 72 (In2GaZn)", "r²SCAN": 0.2, "LAK": 0.21, "HSE06": 0.2}, {"member": "cell 8, O 88 (InGa2)", "r²SCAN": -0.46, "LAK": -0.46, "HSE06": -0.48}], "agreement": {"margin": 0.05, "all methods": {"on_each_member's_sign": {"agree": 58, "disagree": 0, "too_close_to_tell": 6}, "on_each_pair's_order": {"agree": 1858, "disagree": 0, "too_close_to_tell": 158}}, "LAK against r²SCAN": {"on_each_member's_sign": {"agree": 58, "disagree": 0, "too_close_to_tell": 6}, "on_each_pair's_order": {"agree": 1869, "disagree": 0, "too_close_to_tell": 147}, "mean_difference": 0.000313, "mean_absolute_difference_as_percent_of_the_mean_size": 3.5, "mean_absolute_difference_in_changes_between_members_as_percent_of_their_mean_size": 3.7}, "HSE06 against r²SCAN": {"on_each_member's_sign": {"agree": 58, "disagree": 0, "too_close_to_tell": 6}, "on_each_pair's_order": {"agree": 1869, "disagree": 0, "too_close_to_tell": 147}, "mean_difference": 0.0, "mean_absolute_difference_as_percent_of_the_mean_size": 3.9, "mean_absolute_difference_in_changes_between_members_as_percent_of_their_mean_size": 3.9}}}, {"quantity": "the Zn 2p shift of an atom drawn at random, with the hole, in eV", "methods_and_checks": ["Plane-wave PAW DFT in VASP 6.6.1, with the potentials In_d, Ga_d_GW, Zn, O and H, at 450 eV, in a periodic amorphous cell of about 72 metal atoms, made self-consistent at the one k-point (¼, ¼, ¼). Each run begins with a rough one in PBEsol, which in a charged cell gives a BRMIX warning, as it starts from neutral atoms. Every run is a single point at a structure that r²SCAN relaxed in our DFT code, in a cell that a learned potential had quenched. r²SCAN and LAK are meta-GGAs, and HSE06 is a screened hybrid. A shift is a core electron's binding energy, as XPS sees it, less its element's mean in the perfect cell. An initial-state shift has no hole, and is that of the depth of r²SCAN's 1s level, for the metals too. A shift with the hole comes from the cost in total energy of taking an electron from one atom's O 1s, In 3d, Ga 2p or Zn 2p shell and out of the cell, while the valence electrons relax, without spin, and the atoms and the other core electrons are held. That cost less the 1s level's depth is set against its mean over eight O, or two atoms of that metal, drawn at random from the perfect cell, and the difference is added to the initial-state shift. So a cell's drawn atoms of one element have the same mean shift in every method, and the methods' agreement on the metals is partly by construction. The crystals were relaxed in r²SCAN in VASP, and then run likewise. In, Ga and Zn count as bonded to O within 2.65, 2.35 and 2.5 Å, and to H within 2.45, 2.2 and 2.25, and H to O within 1.3. An initial-state shift can have the wrong sign beside a defect: in our first 450 or so defects, r²SCAN's hole added 0.4 to 1.0 eV at a hydroxyl, and took 0.3 to 1.0 eV from a metal with trapped electrons, 0.2 ± 0.1 from a hydride's metal and 0.1 ± 0.2 from an O beside a vacancy. Beside a charged defect that was alone, with no free carriers, the shifts would be roughly 0.2 eV higher for each positive charge and lower for each negative one, which can be 100% of them, and that isn't added. The few drawn atoms leave the zero of the shifts with a hole unsure by about 0.04 eV, or 8% of a shift of 0.5 eV. In five defects' cells, a cutoff of 600 eV or four k-points moved r²SCAN's shifts by at most 0.01 eV, or 2% of their mean size. Between gases, such shifts were within about 5% of those of PySCF with all electrons, though each metal had only two or three gases. No larger cell was tried, and no second code has repeated a film. Against hydroxyls' measured O 1s shifts in eight crystalline hydroxides and oxyhydroxides, r²SCAN's were 14% (0.16 eV) off on average, mostly too small, which passes our bar of 25%. LAK's and HSE06's were 12% off. In amorphous InGaZnO₄, ZnGa₂O₄ and ZnAl₂O₄, seven separations of O 1s from a metal's line, less the same in that metal's own oxide, were 92% (0.23 eV) off in r²SCAN, which misses that bar, though the sources themselves scatter by 0.1 to 0.3 eV. The shifts of metal–metal bonds in GaSe and InSe had the right sign and were 33% too small, but are too few for a test. No shift at a vacancy or a hydride was checked."], "members": [{"member": "cell 1, Zn 52 (4 O)", "r²SCAN": 0.33, "LAK": 0.33, "HSE06": 0.35}, {"member": "cell 1, Zn 54 (5 O)", "r²SCAN": -0.12, "LAK": -0.12, "HSE06": -0.14}, {"member": "cell 2, Zn 50 (4 O)", "r²SCAN": 0.38, "LAK": 0.39, "HSE06": 0.39}, {"member": "cell 2, Zn 55 (4 O)", "r²SCAN": -0.47, "LAK": -0.49, "HSE06": -0.49}, {"member": "cell 3, Zn 52 (5 O)", "r²SCAN": -0.18, "LAK": -0.18, "HSE06": -0.19}, {"member": "cell 3, Zn 66 (4 O)", "r²SCAN": 0.16, "LAK": 0.16, "HSE06": 0.16}, {"member": "cell 4, Zn 65 (4 O)", "r²SCAN": 0.3, "LAK": 0.3, "HSE06": 0.3}, {"member": "cell 4, Zn 69 (4 O)", "r²SCAN": 0.27, "LAK": 0.26, "HSE06": 0.26}, {"member": "cell 5, Zn 51 (4 O)", "r²SCAN": -0.59, "LAK": -0.61, "HSE06": -0.6}, {"member": "cell 5, Zn 69 (4 O)", "r²SCAN": 0.08, "LAK": 0.1, "HSE06": 0.09}, {"member": "cell 6, Zn 53 (4 O)", "r²SCAN": 0.22, "LAK": 0.24, "HSE06": 0.21}, {"member": "cell 6, Zn 68 (4 O)", "r²SCAN": -0.19, "LAK": -0.21, "HSE06": -0.18}, {"member": "cell 7, Zn 61 (4 O)", "r²SCAN": 0.34, "LAK": 0.32, "HSE06": 0.34}, {"member": "cell 7, Zn 63 (5 O)", "r²SCAN": -0.01, "LAK": 0.01, "HSE06": -0.02}, {"member": "cell 8, Zn 54 (5 O)", "r²SCAN": -0.25, "LAK": -0.23, "HSE06": -0.27}, {"member": "cell 8, Zn 63 (4 O)", "r²SCAN": 0.13, "LAK": 0.11, "HSE06": 0.15}], "agreement": {"margin": 0.05, "all methods": {"on_each_member's_sign": {"agree": 15, "disagree": 0, "too_close_to_tell": 1}, "on_each_pair's_order": {"agree": 105, "disagree": 0, "too_close_to_tell": 15}}, "LAK against r²SCAN": {"on_each_member's_sign": {"agree": 15, "disagree": 0, "too_close_to_tell": 1}, "on_each_pair's_order": {"agree": 108, "disagree": 0, "too_close_to_tell": 12}, "mean_difference": -0.00125, "mean_absolute_difference_as_percent_of_the_mean_size": 5.0, "mean_absolute_difference_in_changes_between_members_as_percent_of_their_mean_size": 5.3}, "HSE06 against r²SCAN": {"on_each_member's_sign": {"agree": 15, "disagree": 0, "too_close_to_tell": 1}, "on_each_pair's_order": {"agree": 107, "disagree": 0, "too_close_to_tell": 13}, "mean_difference": -0.0025, "mean_absolute_difference_as_percent_of_the_mean_size": 4.5, "mean_absolute_difference_in_changes_between_members_as_percent_of_their_mean_size": 4.5}}}]}